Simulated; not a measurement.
{"fragment": "NH2", "formula": "H2N", "covered_by": "CO*, 10 in the cell, or 9.0 a nm²", "face": "Mo(321)", "about": "Part of a network of reactions for the thermal atomic layer deposition of Mo on itself. The slab was cut from the crystal at rev-vdW-DF2's lattice (a = 3.149 Å), and is 8.2 Å thick, with its lowest 45% of atoms held. It has narrow (110) terraces, between close-packed steps. In rev-vdW-DF2's tests of this slab with Cl, CO and an adatom, a finer k-mesh than the energies' moved an energy of adsorption by up to 0.02 eV (0.9%), a wider cell (where the site was the same) by 0.010 eV (0.5%), and more held layers by 0.007 eV (0.4%), where the percentages are of those energies' mean size.", "method": "Plane-wave PAW DFT in our DFT code. rev-vdW-DF2 made the structures and vibrations, from starts that learned potentials proposed, and r²SCAN+rVV10, optB88-vdW and RPBE are single points on those structures. optB88-vdW is close kin to rev-vdW-DF2, so their agreement shows little. RPBE has no dispersion, so it binds large fragments too weakly, to the slab and to each other. A star marks what is adsorbed. Energies are electronic, with no zero-point energy unless they say so. PET-MAD ran with D3 dispersion. The slab is Mo66, with its lowest 30 atoms held, in a cell of 1.11 nm² by 25 Å, with a dipole correction. Its k-mesh is 2×2 shifted for structures and 3×3 for energies, which are extrapolated from a Gaussian smearing of 0.2 eV. Each energy had a search for lower electronic states. rev-vdW-DF2's also tested for a magnet, and the other methods have spin only where it found one. In a bond or a structure the slab's atoms are marked (s) and the layer's (l), and z is from the slab's highest atom under the layer alone. Atoms count as bonded within 1.22 times the sum of their covalent radii plus 0.1 Å, and hollows of different stacking aren't told apart. Wavenumbers are with the slab held still, so by the reduced mass the stretch of a bond to one of its atoms is too low, by up to about half where that atom is much the lighter. The layer is held still too, so the stretch of a heavy atom's bond to one of its light atoms can be several times too low. The layer's copies are spectators, and whatever the equation names is added to them. Every structure has that same count, which stay whole on the slab but are arranged anew, and its energy is taken against the layer alone, as its own search arranged it, which needn't be the lowest way. What is added can squeeze the spectators into the rest of a small cell, which can cost more than on a wide face at this coverage. Only a metal atom that is added, bare or in a complex, may bond to spectators, and not if one of its ligands is their like. Any other bond to one counts as another species, and so as another step. Whether such a layer would form, or last at a process's temperature, isn't tested here.", "the_layer_alone_in_rev-vdW-DF2": {"copies_by_their_bonds": {"C to 4 Mo; O to 1 Mo": 3, "C to 3 Mo; O to 2 Mo": 2, "C to 1 Mo": 2, "C to 2 Mo; O to 1 Mo": 1, "C to 3 Mo": 1, "C to 3 Mo; O to 1 Mo": 1}}, "known_errors": ["Against 9 binding energies of H, O and small molecules on Ru, Rh and Ir, derived from measurements, the mean absolute error was 0.33 eV (29% of the mean size) in rev-vdW-DF2, 0.49 (43%) in r²SCAN+rVV10, 0.33 (29%) in optB88-vdW and 0.29 (25%) in RPBE. In rev-vdW-DF2, all of them were too strong. RPBE's error is mostly that of NH₃ and two alkanes, which it binds too weakly or not at all. In rev-vdW-DF2, 7 differences between them of over 0.2 eV (0.61 on average) were 25% off, and 100% had the right sign. So rev-vdW-DF2 missed our pass mark (0.2 eV and 25%, with differences under 50% off and 85% right in sign). Trends between faces are barely tested. No measured case had a halogen, a precursor or a large ligand, or was on Mo or a compound.", "That check is of clean faces. Among spectators only two values were checked, water's binding among O on Ru and CO's barrier to burning among O on Rh (with 0.44 of a layer, against the measured 0.5), and the mean absolute error was 0.18 eV (20% of the mean size) in rev-vdW-DF2, 0.33 (37%) in r²SCAN+rVV10, 0.18 (21%) in optB88-vdW and 0.27 (30%) in RPBE. These are too few for a pass.", "A lower arrangement may exist. A fragment that is no step's reactant has seldom had such a start.", "Of 161 random states and tops on covered faces, a search twice as long from another seed found one lower by over 0.1 eV for 29 (18%), by 1.12 eV at most, and only a higher one for 25. It found one for 1 of the 2 that had none.", "In 14 random cases with no spin in the narrower cells, VASP's r²SCAN+rVV10 gave the saddles' heights over their two ends within 0.008 eV of this program's on average (1.0% of their mean size), and 0.04 eV at worst."], "search": "The learned potential PET-MAD relaxed 68 starts, and then 32 changes to the lowest. Some were set aside, as it bonded to a spectator (10 starts); a spectator rose out of contact with the slab (1 start). Another learned potential relaxed the lowest again. DFT relaxed 5 of the proposed structures.", "reaction": "NH3(g) → NH2* + 0.5 H2(g)", "its_energy_eV": {"covered": {"rev-vdW-DF2": -1.05, "r²SCAN+rVV10": -1.11, "optB88-vdW": -1.07, "RPBE": -0.46, "range": "0.65 eV, 70% of their mean size (0.06 eV without RPBE)", "signs": "agree"}, "clean": {"rev-vdW-DF2": -1.72, "r²SCAN+rVV10": -1.87, "optB88-vdW": -1.75, "RPBE": -1.31}}, "rise_from_the_clean_face_eV": {"rev-vdW-DF2": 0.67, "r²SCAN+rVV10": 0.76, "optB88-vdW": 0.67, "RPBE": 0.85, "range": "0.18 eV, 24% of their mean size (0.09 eV without RPBE)", "signs": "agree"}, "in_rev-vdW-DF2": {"bonded": "N to 2 Mo", "bonded_on_the_clean_face": "N to 2 Mo", "bonds_to_the_slab_Å": {"N1–Mo(s)": [2.11, 2.18]}, "own_bonds_Å": {"N1–H2": 1.02, "N1–H3": 1.03}, "bader_charge_e": -0.4, "bader_charges_e": {"N1": -1.19, "H2": 0.4, "H3": 0.4}, "work_function_eV": {"the_layer_alone": 5.96, "with_it": 5.69}, "wavenumbers_cm-1": "285 356 491 669 706 812 1524 3327 3418", "to_the_nearest_spectators_Å": ["H3–O(l) 2.07", "H2–O(l) 2.17", "N1–C(l) 2.88"], "structure_Å": "N1 0.00 0.00 1.39; H2 -0.41 -0.55 2.15; H3 0.57 0.74 1.81; Mo(s) -1.37 0.72 -0.14; Mo(s) 0.80 -1.04 -0.26; O(l) 1.06 2.66 1.18; O(l) -0.95 -2.65 2.02; C(l) -2.85 0.36 1.18"}, "run_times": ["a search for a fragment's layers with the learned potential PET-MAD (110 atoms): 4,876 s on 16 vCPUs (AMD EPYC).", "anneals by molecular dynamics, and relaxations with a learned potential, and not DFT (86 atoms): 76 s on one shared H100.", "relaxations with a learned potential, and not DFT, 2 runs (86 to 89 atoms): 1 to 2 s each on one shared H100.", "rev-vdW-DF2 relaxation of a slab in our DFT code, 10 runs (86 to 89 atoms): 104 to 474 s each on 16 vCPUs (AMD EPYC, Intel Xeon).", "rev-vdW-DF2 single point on a slab in our DFT code, with a search for lower electronic states, 5 runs (86 to 89 atoms): 34 to 732 s each on 16 vCPUs (AMD EPYC, Intel Xeon).", "a search for a fragment's poses with the learned potential PET-MAD (69 atoms): 84 s on 16 vCPUs (AMD EPYC).", "a search for a fragment's poses among spectators with the learned potential PET-MAD (89 atoms): 339 s on 16 vCPUs (AMD EPYC).", "r²SCAN+rVV10 single point on a slab in our DFT code, with a search for lower electronic states, 3 runs (86 to 89 atoms): 206 to 315 s each on 16 vCPUs (AMD EPYC, Intel Xeon).", "optB88-vdW single point on a slab in our DFT code, with a search for lower electronic states, 3 runs (86 to 89 atoms): 78 to 91 s each on 16 vCPUs (AMD EPYC, Intel Xeon).", "RPBE single point on a slab in our DFT code, with a search for lower electronic states, 3 runs (86 to 89 atoms): 69 to 92 s each on 16 vCPUs (AMD EPYC, Intel Xeon).", "rev-vdW-DF2 force constants of an adsorbate by finite differences in our DFT code (89 atoms): 427 s on 16 vCPUs (AMD EPYC)."]}